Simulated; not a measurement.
{"film": "amorphous In–Ga–Zn oxide (In:Ga:Zn = 1:4:1)", "defect": "one added H", "method": "Plane-wave PAW DFT in VASP 6.6.1, with the potentials In_d, Ga_d_GW, Zn, O and H, at 450 eV, in a periodic amorphous cell of about 72 metal atoms, made self-consistent at the one k-point (¼, ¼, ¼). Each run begins with a rough one in PBEsol, which in a charged cell gives a BRMIX warning, as it starts from neutral atoms. Every run is a single point at a structure that r²SCAN relaxed in our DFT code, in a cell that a learned potential had quenched. A defect's structure is a minimum from a search about one site. It needn't be the lowest there, nor its charge the stable one. The cell has one defect for about 100 O, and a uniform background cancels any charge. Its O are matched to the perfect film's by the least movement, which also names any vacant site, and a distance from the defect is from the nearest of that site and its H. r²SCAN and LAK are meta-GGAs, and HSE06 is a screened hybrid. A shift is a core electron's binding energy, as XPS sees it, less its element's mean in the perfect cell. An initial-state shift has no hole, and is that of the depth of r²SCAN's 1s level, for the metals too. A shift with the hole comes from the cost in total energy of taking an electron from one atom's O 1s, In 3d, Ga 2p or Zn 2p shell and out of the cell, while the valence electrons relax, without spin, and the atoms and the other core electrons are held. That cost less the 1s level's depth is set against its mean over eight O, or two atoms of that metal, drawn at random from the perfect cell, and the difference is added to the initial-state shift. A defect's cell is aligned with the perfect one on the levels of the half of the atoms that lie furthest from the defect. The atoms described are any hydroxyl's O, the nearest metal to any H on metal and, where electrons are trapped, the nearby metal or pair of metals whose spheres gain most s electrons in r²SCAN. Beside an H, those must also match the metals that hold the electrons in our DFT code. If that leaves no O or no metal, the most changed one is added, which is that within 4 Å whose 1s level the defect moves most, up or down. In, Ga and Zn count as bonded to O within 2.65, 2.35 and 2.5 Å, and to H within 2.45, 2.2 and 2.25, and H to O within 1.3.", "film's_making": "The film is modelled by 8 cubic, periodic and stoichiometric cells of 174 atoms, with no surface and no hydrogen of their own. A learned potential cooled each from a melt, at 10 K/ps from 1,900 to 700 K, at no pressure. r²SCAN relaxed the cells to zero pressure, though a cube keeps a shear stress of about 1 GPa, and aged them: it put a vacancy (neutral, and +2) or a proton at each O, or a hydride beside each metal atom, relaxed, undid that and relaxed again, and kept any form that was over 0.04 eV lower with no O–O or metal–metal bond. A wider search can still find lower ones. A sputtered or ALD film isn't made so, and its structure may differ.", "known_errors": "An initial-state shift can have the wrong sign beside a defect: in our first 450 or so defects, r²SCAN's hole added 0.4 to 1.0 eV at a hydroxyl, and took 0.3 to 1.0 eV from a metal with trapped electrons, 0.2 ± 0.1 from a hydride's metal and 0.1 ± 0.2 from an O beside a vacancy. Beside a charged defect that was alone, with no free carriers, the shifts would be roughly 0.2 eV higher for each positive charge and lower for each negative one, which can be 100% of them, and that isn't added. The few drawn atoms leave the zero of the shifts with a hole unsure by about 0.04 eV, or 8% of a shift of 0.5 eV. In five defects' cells, a cutoff of 600 eV or four k-points moved r²SCAN's shifts by at most 0.01 eV, or 2% of their mean size. Between gases, such shifts were within about 5% of those of PySCF with all electrons, though each metal had only two or three gases. No larger cell was tried, and no second code has repeated a film.", "lab_check": "Against hydroxyls' measured O 1s shifts in eight crystalline hydroxides and oxyhydroxides, r²SCAN's were 14% (0.16 eV) off on average, mostly too small, which passes our bar of 25%. LAK's and HSE06's were 12% off. In amorphous InGaZnO₄, ZnGa₂O₄ and ZnAl₂O₄, seven separations of O 1s from a metal's line, less the same in that metal's own oxide, were 92% (0.23 eV) off in r²SCAN, which misses that bar, though the sources themselves scatter by 0.1 to 0.3 eV. The shifts of metal–metal bonds in GaSe and InSe had the right sign and were 33% too small, but are too few for a test. No shift at a vacancy or a hydride was checked.", "series": "XPS shifts: added H atoms in amorphous In–Ga–Zn oxide (In:Ga:Zn = 1:4:1)", "cell": {"name": "cell 7, site 161", "atoms_with_no_defect": "In12 Ga48 Zn12 O102", "side_Å": 12.89, "film's_density_g/cm³": 5.53}, "charge": "−1", "hydrogen_is": "H on metal", "atoms_within_4_Å_of_the_defect_or_described_below,_by_their_numbers_in_this_cell,_xyz_in_Å": "H 174: 0.00 0.00 0.00; In 3: -0.44 -1.11 -1.42; Ga 53: 0.08 1.80 0.45; O 110: 1.87 1.42 -0.08; O 120: -1.38 2.11 -0.63; Zn 71: -1.99 -0.75 1.52; O 94: -2.09 -1.58 -0.26; O 141: -0.59 1.49 2.18; O 161: -0.40 -1.60 2.28; Ga 20: 2.68 0.12 0.96; O 139: 1.01 -2.61 -0.81; Zn 62: 0.37 0.03 3.08; O 80: 0.77 -0.46 -3.08; O 106: -1.87 0.05 -2.63; O 85: 2.61 -1.68 1.22; In 6: -3.09 0.84 -1.05; O 90: -3.20 0.62 0.98; In 10: 0.94 -3.01 1.35; O 101: 2.21 0.64 2.70; O 81: 3.30 -0.98 -1.40; O 99: 0.74 3.63 0.32; Zn 65: 2.63 0.20 -2.82; In 2: -0.55 1.22 -3.74", "about_this_form": ["This form came from a search for H on metal, which usually isn't the lowest at this charge: in r²SCAN a hydroxyl beside a metal–metal bond is often lower.", "The film doesn't go back once this defect is undone, so its changes include a lasting rearrangement."], "atoms": [{"line": "O 1s of atom 99", "is": "the most changed O within 4 Å", "neighbours_(and_how_many_O_each_metal_has)": "Ga at 1.85 Å (4 O), Ga at 1.92 Å (5 O), Ga at 1.95 Å (4 O)", "from_the_defect_Å": 3.72, "in_the_perfect_film": "Ga at 1.80 Å (4 O), Ga at 1.82 Å (4 O), Ga at 2.06 Å (5 O)", "moved_from_there_Å": 0.41, "initial-state_shift_in_r²SCAN_eV": -0.19, "of_which_the_change_from_the_perfect_film_eV": -0.47, "shift_with_the_hole_eV": {"r²SCAN": -0.14, "LAK": -0.15, "HSE06": -0.14}}, {"line": "In 3d of atom 3", "is": "the nearest metal to an H on metal", "neighbours": "O at 2.07, 2.16, 2.18, 2.21 and 2.32 Å; H at 1.85 Å; nearest metal Ga at 3.02 Å", "from_the_defect_Å": 1.85, "in_the_perfect_film": "O at 2.06, 2.12, 2.14, 2.20, 2.23 and 2.45 Å; nearest metal Ga at 3.04 Å", "moved_from_there_Å": 0.18, "initial-state_shift_in_r²SCAN_eV": 0.2, "of_which_the_change_from_the_perfect_film_eV": -0.1, "shift_with_the_hole_eV": {"r²SCAN": 0.12, "LAK": 0.1, "HSE06": 0.1}}], "other_atoms_within_4_Å": {"columns": "the atom (and its neighbours), its distance from the defect in Å, its initial-state shift in r²SCAN, and the change in that from the perfect film, in eV", "rows": ["Ga 53 (4 O and 1 H, was 4 O) 1.86 0.18 0.10", "O 110 (Ga3, was InGa2) 2.35 0.45 -0.12", "O 120 (InGa2) 2.60 -0.09 -0.11", "Zn 71 (4 O, was 5 O) 2.62 0.24 -0.04", "O 94 (InGaZn) 2.63 -0.34 -0.37", "O 141 (Ga2Zn, was Ga2Zn2) 2.70 0.25 -0.17", "O 161 (InGaZn2) 2.81 0.07 0.06", "Ga 20 (4 O) 2.85 -0.04 -0.02", "O 139 (In2Ga2) 2.92 0.32 -0.07", "Zn 62 (4 O) 3.10 0.06 0.07", "O 80 (In2GaZn) 3.21 0.51 -0.01", "O 106 (In3Ga) 3.23 0.02 0.08", "O 85 (InGaZn) 3.33 -0.29 0.05", "In 6 (5 O) 3.37 -0.25 0.08", "O 90 (InGaZn) 3.40 -0.29 0.09", "In 10 (6 O) 3.43 0.14 0.00", "O 101 (Ga2Zn) 3.54 0.09 -0.01", "O 81 (Ga2Zn) 3.72 -0.06 -0.08", "Zn 65 (4 O) 3.86 -0.12 -0.04", "In 2 (5 O) 3.98 -0.41 0.03"]}, "initial-state_shifts_in_r²SCAN_of_the_cell's_102_O": {"mean_change_from_the_perfect_film_of_the_13_within_4_Å_eV": -0.09, "greatest_eV": {"here": 1.22, "at_the_same_sites_in_the_perfect_film": 1.22}, "number_over_+0.8_eV": {"here": 3, "at_the_same_sites_in_the_perfect_film": 3}}, "rough_addition_to_the_shifts_beside_the_defect_if_it_were_alone,_with_no_background_or_free_carriers,_as_a_point_charge_in_the_film's_calculated_static_permittivity_eV": -0.22, "mean_seconds_for_one_hole_on_16_vCPUs,_with_the_last_two_starting_from_r²SCAN's_orbitals": {"the start in PBEsol": 283, "r²SCAN": 427, "LAK": 486, "HSE06": 2880}, "run_times": ["r²SCAN ground state, with core levels and field gradients, in VASP, 2 runs (174 to 175 atoms): 824 to 881 s each on 16 vCPUs (AMD EPYC).", "single points with a core hole in r²SCAN, then LAK, then HSE06, in VASP, 2 runs (175 atoms): 3,485 to 4,671 s each on 16 vCPUs (AMD EPYC, Intel Xeon).", "LAK ground state, with core levels and field gradients, in VASP (175 atoms): 662 s on 16 vCPUs (Intel Xeon).", "HSE06 ground state, with core levels and field gradients, in VASP (175 atoms): 3,726 s on 16 vCPUs (Intel Xeon)."]}